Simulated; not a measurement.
{"formula": "C10H20N2O8", "space_group": "Pc", "property": "orbital make-up of the electronic states", "method": {"name": "r²SCAN+rVV10, with Löwdin's projections of the states", "program": "our DFT code", "known_error": "In our tests on 61 crystals, our DFT code and VASP agreed within 0.05 eV on a centre and 1 point on a share nine times in ten, but another choice of orbitals often changes a share by 10 to 60% of itself, and typically moves a centre by 0.1 eV, or by 0.3 for an early metal's d and 0.7 for a metal's p."}, "notes": ["Our DFT code projects the states on free atoms' orbitals, made orthogonal by Löwdin's method, and our own script averages over energy, so counts and shares are approximate.", "A shell's centre is the mean energy of the middle 80% of its filled states, over all its element's atoms, and its marks are the means around their 10% and 90% points. Its count includes its share of the bonds, so a formally empty shell has one too.", "Energies are from the valence-band top, and states are counted down to −12 eV. A shell may have gaps between its marks, so its centre is a mean and needn't be a level. Weight in a distant band can pull a mark far out, and the centre too.", "The shares of the highest filled and the lowest empty state are means over any states that are degenerate with them. Those within 0.3 eV can differ, since a flatter band nearby can outweigh that state.", "The rest of the states lies in shells that aren't named, such as most elements' outer s, or in no orbital, as between the atoms.", "The remaining notes are on the crystal's structure and ground state.", "In a crystal of molecules, the gap in r²SCAN+rVV10 was typically 35 to 45% narrower than by G₀W₀ in our tests."], "caution": "Some of these results are doubtful; see the notes after them.", "values": {"filled_shells": {"C 2p": {"electrons_per_atom": 2.5, "centre_eV": -5.04, "lower_mark_eV": -8.6, "upper_mark_eV": -2.3}, "H 1s": {"electrons_per_atom": 0.6, "centre_eV": -5.54, "lower_mark_eV": -9.6, "upper_mark_eV": -2.9}, "O 2p": {"electrons_per_atom": 4.8, "centre_eV": -3.01, "lower_mark_eV": -7.2, "upper_mark_eV": -0.4}, "N 2p": {"electrons_per_atom": 3.7, "centre_eV": -6.8, "lower_mark_eV": -10.3, "upper_mark_eV": -2.8}}, "shares_within_0.3_eV_of_the_valence_band_top_percent": {"O 2p": 74, "C 2p": 17, "H 1s": 3, "N 2p": 3, "the rest": 4}, "shares_within_0.3_eV_of_the_conduction_band_bottom_percent": {"C 2p": 51, "O 2p": 31, "H 1s": 10, "the rest": 8}, "shares_of_the_highest_filled_state_percent": {"O 2p": 70, "C 2p": 19, "N 2p": 4, "H 1s": 3, "the rest": 4}, "shares_of_the_lowest_empty_state_percent": {"C 2p": 48, "O 2p": 29, "H 1s": 12, "the rest": 11}}, "structure": {"cell": {"a": 8.987, "b": 6.738, "c": 11.376, "beta": 114.3}, "sites": [["C", "2a", 0, -0.0005, 0], ["C", "2a", 0.049, 0.2806, 0.1567], ["C", "2a", 0.1986, 0.2071, 0.2715], ["C", "2a", 0.393, 0.2636, 0.675], ["C", "2a", 0.4873, 0.1051, 0.6403], ["C", "2a", 0.5599, 0.4769, 0.1359], ["C", "2a", 0.6551, 0.3646, 0.602], ["C", "2a", 0.7704, 0.2197, 0.985], ["C", "2a", 0.8993, 0.1815, 0.4403], ["C", "2a", 0.9275, 0.1193, 0.0792], ["H", "2a", -0.0114, 0.3873, 0.1956], ["H", "2a", 0.004, 0.0955, 0.9241], ["H", "2a", 0.0912, 0.3637, 0.0939], ["H", "2a", 0.1246, 0.0444, 0.5613], ["H", "2a", 0.2273, 0.4426, 0.8757], ["H", "2a", 0.2207, 0.2139, 0.8856], ["H", "2a", 0.2856, 0.3124, 0.591], ["H", "2a", 0.3554, 0.2064, 0.7482], ["H", "2a", 0.4077, 0.0196, 0.0928], ["H", "2a", 0.4309, 0.4555, 0.2536], ["H", "2a", 0.4561, 0.4227, 0.0517], ["H", "2a", 0.4567, 0.2232, 0.4614], ["H", "2a", 0.5903, 0.0502, 0.7255], ["H", "2a", 0.6025, 0.4027, 0.8125], ["H", "2a", 0.6183, 0.0708, 0.5305], ["H", "2a", 0.6393, 0.3523, 0.1829], ["H", "2a", 0.6931, 0.4187, 0.5285], ["H", "2a", 0.7623, 0.3178, 0.6863], ["H", "2a", 0.9185, 0.464, 0.4293], ["H", "2a", 0.9941, 0.0412, 0.7296], ["O", "2a", 0.1954, 0.3361, 0.9184], ["O", "2a", 0.2054, 0.033, 0.3116], ["O", "2a", 0.3119, 0.3342, 0.3243], ["O", "2a", 0.6357, 0.1733, 0.983], ["O", "2a", 0.7509, 0.1814, 0.385], ["O", "2a", 0.7894, 0.3511, 0.9115], ["O", "2a", 0.8875, 0.0065, 0.6619], ["O", "2a", 0.9898, 0.3434, 0.4557], ["N", "2a", 0.4976, 0.4406, 0.7284], ["N", "2a", 0.5527, 0.1853, 0.5494]], "relaxed_in": "r²SCAN+rVV10", "starting_structure": "a measured one from the Crystallography Open Database"}, "ground_state": {"method": "r²SCAN+rVV10", "program": "our DFT code", "energy_above_hull_meV_per_atom": 127, "magnetic_order": "none"}, "notes_on_the_results": {"notes": ["What a shell has below the lowest energy that is counted, as in the 2s bands of N, O and F, is left out, so its count can be short. That limit may run through a band here, so the marks and centres of N 2p may depend on it."]}, "run_times": {"this_property": ["Our DFT code, r²SCAN+rVV10 single point with density of states (80 atoms, 36 k-points, 378-point k-mesh for the density of states): 2.8 min on 16 vCPUs (AMD EPYC)."]}}